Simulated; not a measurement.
{"formula": "Rb2ReBr4F2", "space_group": "C2/m", "property": "orbital make-up of the electronic states", "method": {"name": "r²SCAN+rVV10, with Löwdin's projections of the states", "program": "our DFT code", "known_error": "In our tests on 61 crystals, our DFT code and VASP agreed within 0.05 eV on a centre and 1 point on a share nine times in ten, but another choice of orbitals often changes a share by 10 to 60% of itself, and typically moves a centre by 0.1 eV, or by 0.3 for an early metal's d and 0.7 for a metal's p."}, "notes": ["Our DFT code projects the states on free atoms' orbitals, made orthogonal by Löwdin's method, and our own script averages over energy, so counts and shares are approximate.", "A shell's centre is the mean energy of the middle 80% of its filled states, over all its element's atoms, and its marks are the means around their 10% and 90% points. Its count includes its share of the bonds, so a formally empty shell has one too.", "What a shell has below the lowest energy that is counted, as in the 2s bands of N, O and F, is left out, so its count can be short.", "Energies are from the valence-band top, and states are counted down to −12 eV, or −17 for Rb 4p. A shell may have gaps between its marks, so its centre is a mean and needn't be a level. Weight in a distant band can pull a mark far out, and the centre too.", "The shares of the highest filled and the lowest empty state are means over any states that are degenerate with them. Those within 0.3 eV can differ, since a flatter band nearby can outweigh that state.", "The rest of the states lies in shells that aren't named, such as most elements' outer s, or in no orbital, as between the atoms. Most metals' empty p shells aren't projected on, so their neighbours' counts and shares take in part of that weight.", "These states are calculated without spin–orbit coupling, which would split Br 4p, Rb 4p and Re 5d.", "The remaining notes are on the crystal's structure and ground state.", "Without a U, the gap in r²SCAN+rVV10 of a compound with moments on an open d shell can be several times too narrow.", "With spin–orbit coupling a gap in r²SCAN+rVV10 is usually too narrow, so it needn't be nearer the real one than the gap without.", "The magnetic orders were compared without spin–orbit coupling, which is strong on Re, and can change which is lowest.", "r²SCAN+rVV10 can choose the wrong magnetic order, or give one to a crystal that really has none."], "values": {"filled_shells": {"Rb 4p": {"electrons_per_atom": 6.0, "centre_eV": -10.05, "lower_mark_eV": -10.1, "upper_mark_eV": -10.0}, "Re 5d": {"electrons_per_atom": 4.9, "centre_eV": -3.06, "lower_mark_eV": -5.7, "upper_mark_eV": -0.1}, "Br 4p": {"electrons_per_atom": 5.4, "centre_eV": -2.55, "lower_mark_eV": -4.5, "upper_mark_eV": -1.4}, "F 2p": {"electrons_per_atom": 5.6, "centre_eV": -4.61, "lower_mark_eV": -6.2, "upper_mark_eV": -2.5}}, "shares_within_0.3_eV_of_the_valence_band_top_percent": {"Re 5d": 61, "Br 4p": 20, "F 2p": 17, "the rest": 2}, "shares_within_0.3_eV_of_the_conduction_band_bottom_percent": {"Re 5d": 77, "Br 4p": 19, "the rest": 4}, "shares_of_the_highest_filled_state_percent": {"Re 5d": 58, "Br 4p": 25, "F 2p": 16, "the rest": 1}, "shares_of_the_lowest_empty_state_percent": {"Re 5d": 78, "Br 4p": 17, "the rest": 5}}, "structure": {"cell": {"a": 11.938, "b": 7.275, "c": 7.269, "beta": 127.33}, "sites": [["Rb", "4i", 0.2504, 0, 0.6937], ["Re", "2a", 0, 0, 0], ["Br", "8j", 0.0357, 0.2442, 0.7939], ["F", "4i", 0.2009, 0, 0.2603]], "relaxed_in": "r²SCAN+rVV10", "starting_structure": "a calculated one from the Alexandria database"}, "ground_state": {"method": "r²SCAN+rVV10", "program": "our DFT code", "energy_above_hull_meV_per_atom": 42, "magnetic_order": "antiferromagnetic"}, "notes_on_the_results": {"notes": ["The highest energy at which Rb 4p holds most of the states is −9.97 eV, and the next band begins 3.45 eV above that."]}, "run_times": {"this_property": ["Our DFT code, r²SCAN+rVV10 single point with density of states (18 atoms, 48 k-points, 384-point k-mesh for the density of states, spin-polarised): 2.2 min on 16 vCPUs (Intel Xeon)."]}}